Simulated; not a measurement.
{"formula": "PN2H", "space_group": "P2_12_12_1", "property": "surface energy and band edges", "of": {"face": "(0 1 0)", "termination": "N, with H at 0.15 Å beneath it as cut"}, "method": {"name": "r²SCAN on a slab, with HSE06 for the band edges that are marked so", "program": "dft", "known_error": "In our tests on ten faces, ionisation energies were on average 0.4 eV off in HSE06 and 0.8 in r²SCAN, and up to 1.1 and 1.7 too low (MgO), and seven faces' affinities 0.3 and 0.4 eV off on average, and up to 0.9 and 1.2; the surface energy is untested."}, "notes": ["The band edges are the crystal's own, and leave out the face's states in the gap.", "The cut parts a slightly buckled plane of atoms, and a face that ends in the whole plane can have very different values.", "The slab is bare and stoichiometric. A learned potential (PET-OMat) chose its cut and starting positions, from which r²SCAN relaxed it, with its middle held. A reconstruction may have been missed.", "The remaining notes are on the crystal's structure and ground state.", "The gap in r²SCAN is typically 20 to 30% too narrow, by our tests."], "caution": "Some of these results are doubtful; see the notes after them.", "values": {"surface_energy_J_per_m2": 1.58, "ionisation_energy_eV": 7.46, "electron_affinity_eV": 2.06, "ionisation_energy_hse06_eV": 8.11, "electron_affinity_hse06_eV": 1.84, "gap_at_face_eV": 3.33, "filled_surface_states_above_valence_top_eV": 0.95, "empty_surface_states_below_conduction_bottom_eV": 1.12, "tensile_surface_stress_averaged_over_directions_N_per_m": -0.7, "outer_atoms_move_out_from_slab_middle_A": {"N": -0.09}}, "structure": {"cell": {"a": 4.682, "b": 4.697, "c": 7.045}, "sites": [["P", "4a", 0.0191, 0.2395, 0.3849], ["N", "4a", 0.1473, 0.4827, 0.2359], ["N", "4a", 0.2134, 0.8986, 0.9894], ["H", "4a", 0.1467, 0.5492, 0.6944]], "relaxed_in": "r²SCAN", "starting_structure": "a calculated one from the Materials Project", "slab": {"atoms": 80, "thickness_A": 23.5, "surface_cell": {"a": 4.68, "b": 7.05, "gamma": 90.0}}}, "ground_state": {"method": "r²SCAN", "program": "dft", "energy_above_hull_meV_per_atom": 0, "magnetic_order": "none"}, "notes_on_the_results": {"notes": ["Relaxing moves H atoms by up to 1.0 Å, so the values are of a face that has rearranged, and may no longer end as it was cut.", "The face's states suggest that broken P–N bonds are left dangling, and a face that rebonds can have a far lower energy and other band edges.", "The cut breaks 6.1 P–N (1.67 Å) bonds per nm², besides 6.1 H···N (2.24 Å) hydrogen bonds, for the two new faces together.", "Another cut of this face gives 1.55 J/m²."]}, "run_times": {"this_property": ["The learned potential PET-OMat, first guess at the structure, which DFT may not use (16 atoms): 10 s on 4 vCPUs (AMD EPYC).", "The learned potential PET-OMat, screening and relaxations of candidate slabs, 3 runs (at most 128 atoms): from 3.5 min (1 face) to 20 min (12 faces) on 16 vCPUs (AMD EPYC), summing to 29 min.", "r²SCAN relaxation in a fixed cell, 10 runs (cell with vacuum): from 14 s (32 atoms, 16 k-points, 8 steps) to 37 s (80 atoms, 12 k-points, 9 steps) on 16 vCPUs (AMD EPYC), summing to 3.9 min.", "r²SCAN single point, 9 runs (cell with vacuum): from 9 s (32 atoms, 25 k-points) to 19 s (80 atoms, 15 k-points) on 16 vCPUs (AMD EPYC), summing to 2.0 min.", "r²SCAN single point, 9 runs: from 9 s (16 atoms, 90 k-points) to 22 s (48 atoms, 6 k-points, cell with vacuum) on 4 vCPUs (AMD EPYC), summing to 2.2 min.", "r²SCAN single point with band energies, 5 runs (cell with vacuum): from 27 s (48 atoms, 25 k-points, bands at 28 k-points) to 45 s (80 atoms, 15 k-points, bands at 22 k-points) on 16 vCPUs (AMD EPYC), summing to 3.0 min.", "r²SCAN single point with band energies, 2 runs (16 atoms, bands at 1 k-point): 6 s (32 k-points) and 6 s (75 k-points) on 4 vCPUs (AMD EPYC).", "HSE06 single point with band energies (16 atoms, 32 k-points, bands at 1 k-point): 6 s on 16 vCPUs (AMD EPYC).", "HSE06 single point, 5 runs (cell with vacuum): from 17 s (32 atoms, 9 k-points) to 33 s (48 atoms, 6 k-points) on 16 vCPUs (AMD EPYC), summing to 2.2 min.", "Together these used 11 vCPU-hours.", "These runs were for 5 cuts of its faces together."]}}